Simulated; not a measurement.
{"formula": "Na2YbCdSb2", "space_group": "Pmc2_1", "property": "orbital make-up of the electronic states", "method": {"name": "r²SCAN+rVV10, with Löwdin's projections of the states", "program": "our DFT code", "known_error": "In our tests on 61 crystals, our DFT code and VASP agreed within 0.05 eV on a centre and 1 point on a share nine times in ten, but another choice of orbitals often changes a share by 10 to 60% of itself, and typically moves a centre by 0.1 eV, or by 0.3 for an early metal's d and 0.7 for a metal's p."}, "notes": ["Our DFT code projects the states on free atoms' orbitals, made orthogonal by Löwdin's method, and our own script averages over energy, so counts and shares are approximate.", "A shell's centre is the mean energy of the middle 80% of its filled states, over all its element's atoms, and its marks are the means around their 10% and 90% points. Its count includes its share of the bonds, so a formally empty shell has one too.", "In our tests against measurement (in arXiv:1505.05245 and arXiv:2007.11150), r²SCAN put the d states of Zn and Cd 1.6 to 3.2 eV too high.", "Energies are from the valence-band top, and states are counted down to −12 eV, or −17 for Yb 5d, Cd 4d, Sb 5s and Sb 5p. A shell may have gaps between its marks, so its centre is a mean and needn't be a level. Weight in a distant band can pull a mark far out, and the centre too.", "The shares of the highest filled and the lowest empty state are means over any states that are degenerate with them. Those within 0.3 eV can differ, since a flatter band nearby can outweigh that state.", "The d shell of Yb is wide enough to take in part of the neighbours' states, so its weight in the filled states can be too high.", "These states are calculated without spin–orbit coupling, which would split Sb 5p and Yb 4f, and could mix or swap the make-up of the band edges.", "The remaining notes are on the crystal's structure and ground state.", "r²SCAN binds trivalent Yb too weakly, by about 0.6 eV for each Yb atom beyond its usual error, and divalent YbCl₂ by 0.4, in our tests against measurement.", "r²SCAN puts ytterbium's filled 4f states too high, so the real gap may be much wider than r²SCAN's."], "caution": "Some of these results are doubtful; see the notes after them.", "values": {"filled_shells": {"Yb 5d": {"electrons_per_atom": 1.8, "centre_eV": null, "lower_mark_eV": null, "upper_mark_eV": -1.6}, "Yb 4f": {"electrons_per_atom": 13.9, "centre_eV": -0.18, "lower_mark_eV": -0.2, "upper_mark_eV": -0.1}, "Cd 4d": {"electrons_per_atom": 10.0, "centre_eV": -9.81, "lower_mark_eV": -10.4, "upper_mark_eV": -9.2}, "Sb 5s": {"electrons_per_atom": 1.6, "centre_eV": -9.77, "lower_mark_eV": -10.6, "upper_mark_eV": -7.0}, "Sb 5p": {"electrons_per_atom": 4.3, "centre_eV": -2.72, "lower_mark_eV": -4.7, "upper_mark_eV": -1.6}}, "shares_within_0.3_eV_of_the_valence_band_top_percent": {"Yb 4f": 98, "Sb 5p": 1, "the rest": 1}, "shares_within_0.3_eV_of_the_conduction_band_bottom_percent": {"Yb 5d": 20, "Sb 5p": 14, "Yb 4f": 10, "Sb 5s": 2, "the rest": 53}, "shares_of_the_highest_filled_state_percent": {"Yb 4f": 84, "Sb 5p": 14, "Yb 5d": 2}, "shares_of_the_lowest_empty_state_percent": {"Sb 5p": 18, "Yb 4f": 15, "Yb 5d": 11, "Sb 5s": 1, "the rest": 55}}, "structure": {"cell": {"a": 4.616, "b": 9.124, "c": 7.695}, "sites": [["Na", "2a", 0, 0.1696, 0], ["Na", "2b", 0.5, 0.0773, 0.316], ["Yb", "2a", 0, 0.4441, 0.3753], ["Cd", "2b", 0.5, 0.313, 0.7116], ["Sb", "2a", 0, 0.1573, 0.5961], ["Sb", "2b", 0.5, 0.3811, 0.0911]], "relaxed_in": "r²SCAN+rVV10", "starting_structure": "a calculated one from the Materials Project"}, "ground_state": {"method": "r²SCAN+rVV10", "program": "our DFT code", "energy_above_hull_meV_per_atom": 0, "magnetic_order": "none"}, "notes_on_the_results": {"notes": ["Part of Yb 5d lies far down, among the s bands, which pull its lower mark down to −10.0 eV, and can pull its centre too, which comes out at −4.24 eV, so neither is given as a value.", "The rest of the states lies in shells that aren't named, such as most elements' outer s, or in no orbital, as between the atoms. At the conduction-band bottom it is so large that the named shells are a poor description. Most metals' empty p shells aren't projected on, so their neighbours' counts and shares take in part of that weight."]}, "run_times": {"this_property": ["Our DFT code, r²SCAN+rVV10 single point with density of states (12 atoms, 160 k-points, 576-point k-mesh for the density of states): 1.7 min on 16 vCPUs (AMD EPYC)."]}}